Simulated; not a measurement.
{"formula": "YNi8Si3", "space_group": "C2/c", "property": "relaxed structure and formation energy", "method": {"name": "r²SCAN", "program": "dft", "known_error": "On alloys and other crystals with few anions or none in our tests, it missed measured formation enthalpies by 0.05 eV per atom and volumes by 1.5% on average. Its competing phases and elements may have used any of our builds. Put on one zero, their energies agreed within 0.13 meV per atom in nine of ten, but about one magnetic run in fifty ended in another state."}, "notes": ["A learned potential took the relaxation's first steps, and DFT finished it. No distortion of lower symmetry was looked for, except any that an order of spins or orbitals brings, so the crystal may be unstable against one.", "The hull is built from a list of measured and predicted phases of these elements, in the same method. Most of those were relaxed by a learned potential and then loosely by DFT, which in a few left the potential's cell as it was.", "In our tests the cohesive energies of 22 transition metals missed by 0.4 eV per atom on average, and a compound carries its elements' errors in proportion.", "The states at the Fermi level are averaged over about 0.1 eV.", "A label such as Ni1 counts that element's sites, in the structure's order.", "The formation energy is relative to hcp Y (ferromagnetic in r²SCAN, unlike the real metal; the moments lower that metal by about 40 meV per Y atom), ferromagnetic fcc Ni and diamond Si.", "Our list of phases has no other structure of this formula, so none was compared."], "structure": {"cell": {"a": 6.253, "b": 13.534, "c": 7.421, "beta": 113.64}, "sites": [["Y", "4e", 0, 0.3679, 0.25], ["Ni", "4a", 0, 0, 0], ["Ni", "4e", 0, 0.8779, 0.25], ["Ni", "8f", 0.0287, 0.168, 0.4206], ["Ni", "8f", 0.136, 0.425, 0.9305], ["Ni", "8f", 0.1411, 0.2907, 0.6707], ["Si", "4c", 0.25, 0.25, 0], ["Si", "8f", 0.2304, 0.0459, 0.3249]], "relaxed_in": "r²SCAN", "before_relaxation": {"source": "a guess, made by putting other elements into another crystal's structure, and relaxing or resizing it with learned potentials", "space_group": "C2/c", "cell": {"a": 6.243, "b": 13.544, "c": 7.411, "beta": 113.47}, "sites": [["Y", "4e", 0, 0.3672, 0.25], ["Ni", "4a", 0, 0, 0], ["Ni", "4e", 0, 0.8781, 0.25], ["Ni", "8f", 0.0277, 0.1671, 0.4213], ["Ni", "8f", 0.136, 0.425, 0.9314], ["Ni", "8f", 0.1421, 0.2904, 0.6713], ["Si", "4c", 0.25, 0.25, 0], ["Si", "8f", 0.231, 0.0457, 0.3243]]}}, "values": {"formation_energy_eV_per_atom": -0.563, "energy_above_hull_meV_per_atom": 2, "cohesive_energy_eV_per_atom": 5.18, "band_gap_eV": 0.0, "states_at_fermi_level_per_eV_per_atom": 0.68, "unenhanced_sommerfeld_coefficient_mJ_per_K2_per_mol_of_atoms": 1.61, "density_g_per_cm3": 7.42, "volume_Å3_per_atom": 11.99, "magnetic_order": "none", "dimensions_of_bonding": 3, "is_polar": false, "nearest_neighbours_Å": {"Ni–Si": 2.32, "Ni–Ni": 2.35, "Y–Ni": 2.93}, "neighbours": {"Y": "14 Ni at 2.93 to 3.13 Å and 6 Si (2 at 3.12, 2 at 3.14 and 2 at 3.28 Å)", "Ni1": "4 Si (2 at 2.34 and 2 at 2.38 Å) and 6 Ni (2 at 2.35, 2 at 2.37 and 2 at 2.48 Å)", "Ni2": "8 Ni (2 at 2.48, 4 at 2.60 and 2 at 2.62 Å), 4 Si (2 at 2.56 and 2 at 2.63 Å) and 2 Y at 3.13 Å", "Ni3": "3 Si (1 at 2.33, 1 at 2.35 and 1 at 2.51 Å), 7 Ni at 2.37 to 2.79 Å and 2 Y at 2.96 and 3.02 Å", "Ni4": "4 Si at 2.34 to 2.47 Å, 7 Ni at 2.35 to 3.08 Å and 2 Y at 2.93 and 3.08 Å", "Ni5": "3 Si (2 at 2.32 and 1 at 2.35 Å), 7 Ni at 2.38 to 2.66 Å and 2 Y at 2.99 and 3.07 Å", "Si1": "10 Ni at 2.32 to 2.56 Å and 2 Y at 3.28 Å", "Si2": "9 Ni at 2.34 to 2.63 Å, 1 Si at 2.64 Å and 2 Y at 3.12 and 3.14 Å"}, "lowest_mixture_of_other_formulas": [{"formula": "YNi9Si2", "space_group": "I4_1/amd", "share_of_atoms": 0.429, "formation_energy_eV_per_atom": -0.46, "structure_is_by_analogy": true}, {"formula": "YNi5Si3", "space_group": "Pnma", "share_of_atoms": 0.429, "formation_energy_eV_per_atom": -0.712, "structure_is_from": "the Materials Project"}, {"formula": "Ni3Si", "space_group": "Pm-3m", "share_of_atoms": 0.143, "formation_energy_eV_per_atom": -0.437, "structure_is_from": "the Materials Project"}], "energy_above_that_mixture_meV_per_atom": 2}, "notes_on_the_results": {"notes": ["The relaxed crystal is itself among the listed phases, one built by analogy with a form of GdNi₈Si₃.", "No lower state came from starting with parallel or opposed spins."]}, "run_times": {"relaxation_and_ground_state": ["The learned potential PET-OMat, first guess at the structure, which DFT may not use (24 atoms): 8 s on 4 vCPUs (AMD EPYC).", "r²SCAN single point (24 atoms, 36 k-points, spin-polarised): 62 s on 4 vCPUs (Intel Xeon).", "r²SCAN single point, 11 runs: from 10 s (24 atoms, 120 k-points, light settings) to 1.9 min (48 atoms, 60 k-points, spin-polarised, light settings) on 16 vCPUs, summing to 8.4 min.", "r²SCAN relaxation (24 atoms, 180 k-points, 5 steps): 32 s on 16 vCPUs (Intel Xeon).", "r²SCAN single point with band energies (24 atoms, 192 k-points, bands at 267 k-points): 94 s on 16 vCPUs (Intel Xeon).", "Together these used 2.9 vCPU-hours."]}}